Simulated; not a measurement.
{"material": "amorphous La₂Hf₂O₇", "defect": "Zr in place of Hf", "method": "These results are calculated by density functional theory, in the hybrid HSE06 unless a key names another functional. The film is modelled by 6 periodic cells, with no surface, which were chosen from 8 for a low energy and a wide gap. First the learned potential PET-MAD-S 1.6 quenched them from the melt at about 80 K/ps, with springs to keep hot anions from pairing. r²SCAN then aged each by keeping whichever of over 100 local disturbances lowered it, and r²SCAN+rVV10 relaxed it to zero stress. Plain r²SCAN then relaxed its atoms once more. Each site is a random Hf atom of a cell. The film only relaxes about the defect, and isn't melted or annealed with it, so an impurity that was there during growth may be bonded otherwise. Our plane-wave PAW DFT code relaxed each charge at fixed volume and spin, first in r²SCAN (500 eV) from distorted starts and from the neighbouring charges' structures, and then in HSE06 (450 eV) from the best of those, at Γ. Spin–orbit coupling and zero-point motion are left out. Charged cells have Kumagai and Oba's correction, and vertical levels that of Gake et al., both in our own code, with the film's dielectric constants from perturbation theory in r²SCAN, at Γ in one to three of its cells.", "known_error": "In our tests, mostly on vacancies, H and main-group guests in oxides and nitrides, a site's thermodynamic level in HSE06 moved by 0.05 eV in VASP at the same structures (root mean square), by 0.2 in a cell four times as large, and by 0.2 with 60% more starts, which moved a mean of six sites by 0.1. Most hardly moved, and a few by 1 eV or more. Those starts moved HSE06's vertical levels by 0.4 eV, and formation energies in both HSE06 and r²SCAN by 0.2, apart from two sites in Si₃N₄. Where we compared them, HSE06's gaps of such cells lay from about 1.5 eV under measured ones (SiO₂ and AlN) to about 1 over (Nb₂O₅), so whether a level near an edge is in a real film's gap isn't settled.", "check_against_measurements": "In HSE06, eleven vertical levels in amorphous oxides were 0.9 eV from measured absorption, photoemission and detrapping energies (root mean square), which misses our bar of 0.6, though an absorption also has the attraction that these leave out. The error in a change was 1.2 eV, against 2.1 for predicting none. HSE06's thermodynamic levels in two silicate glasses failed against redox potentials in melts: under 80% of pairs were in order, and changes were worse than predicting none. A melt compensates each charge and these cells don't, and the errors follow the defect's charge, by about 1 eV for each unit.", "definitions": "A level is the Fermi level at which two relaxed charges are equal in energy, whatever barrier lies between them. A vertical level keeps the atoms of its first charge, and has no attraction between electron and hole. Each method's edges are its own highest filled and lowest empty levels of the same cell with nothing added. They can be tail states, and they and the film's own traps can lie on the miscoordinated atoms that a fast quench leaves. U is the level at which a charge gains an electron less that at which it loses one. It is given only at sites where every carrier is on or beside the defect, and the spin on the Zr changes in both steps with no bond between anions made or broken, so its mean needn't be the difference of the mean levels. A carrier counts as spread if under about half of it lies in a sphere of 15 atoms' volume. So small a cell can't hold a shallow, hydrogen-like state. A state with no unpaired electron is spin-restricted. Each method has its own state of each charge, which is the lowest that it found, except that one with a spread carrier has to be 0.7 eV lower to count, and one with a carrier trapped elsewhere 0.5 eV. Charges that weren't tried can be lower, as the film itself can trap further carriers. A bond is any contact within 0.45 Å of the covalent radii's sum that no third atom bridges at over 80°. Formation energies have the Fermi level at the method's own valence edge, and exchange atoms with ω-Zr and hcp Hf. They leave out what the glass itself gained, where undoing the defect shows a gain. If the Zr held all the change, its formal valence would be the charge plus 4. An atom's spin or share is that in its Voronoi cell.", "charges_tried": ["+1", "0", "−1"], "site": "6 of 6", "place_angstrom": [9.27, 10.2, 3.89], "bonds_of_the_Hf_that_was_there_in_r2scan": "O at 2.04, O at 2.06, O at 2.09, O at 2.09, O at 2.12, O at 2.15 Å", "the_host_cells_atoms_by_number_of_bonds_in_r2scan": {"Hf": {"5": 4, "6": 14, "7": 2}, "La": {"6": 4, "7": 9, "8": 5, "9": 2}, "O": {"2": 1, "3": 21, "4": 42, "5": 6}}, "structure_before_relaxing_made_from_the_r2scan_host": {"lattice_angstrom": [[11.973, 0.012, -0.016], [0.012, 11.508, 0.212], [-0.016, 0.212, 11.864]], "positions_angstrom": {"Hf1": [10.9, 8.78, 0.99], "Hf2": [3.92, 0.86, 1.84], "Hf3": [9.45, 5.46, 1.8], "Hf4": [8.65, 1.18, 5.83], "Hf5": [4.25, 6.59, 11.87], "Hf6": [7.17, 8.14, 1.82], "Hf7": [6.09, 4.37, 1.38], "Hf8": [9.15, 7.22, 5.05], "Hf9": [11.03, 8.84, 9.64], "Hf10": [0.16, 7.12, 3.67], "Hf11": [0.61, 10.91, 2.6], "Hf12": [4.72, 2.57, 11.09], "Hf13": [8.32, 10.14, 11.08], "Hf14": [2.32, 0.95, 8.49], "Hf15": [7.51, 0.7, 1.78], "Hf16": [5.43, 7.11, 8.13], "Hf17": [0.5, 5.85, 0.44], "Hf18": [10.63, 4.83, 9.7], "Hf19": [2.55, 6.43, 5.72], "La20": [7.87, 6.75, 10.68], "La21": [3.52, 3.91, 7.59], "La22": [8.17, 9.4, 7.57], "La23": [10.73, 2.1, 3.0], "La24": [4.81, 10.02, 10.86], "La25": [6.11, 0.85, 8.06], "La26": [2.03, 1.14, 5.18], "La27": [2.38, 4.13, 2.82], "La28": [5.77, 9.95, 4.69], "La29": [3.11, 8.36, 2.64], "La30": [7.88, 4.62, 7.47], "La31": [3.19, 9.53, 7.08], "La32": [0.95, 2.59, 11.42], "La33": [10.92, 1.36, 8.3], "La34": [1.48, 6.65, 9.14], "La35": [11.65, 9.63, 6.37], "La36": [8.36, 2.73, 11.12], "La37": [5.54, 2.18, 4.71], "La38": [11.76, 4.17, 5.85], "La39": [5.72, 6.07, 4.36], "O40": [1.28, 5.56, 4.44], "O41": [7.33, 2.75, 6.08], "O42": [3.36, 7.13, 7.6], "O43": [3.71, 10.76, 5.29], "O44": [0.57, 4.78, 10.4], "O45": [0.65, 4.05, 1.26], "O46": [6.18, 4.0, 3.33], "O47": [9.81, 8.0, 6.74], "O48": [10.39, 4.13, 7.82], "O49": [10.37, 5.54, 11.78], "O50": [1.6, 6.52, 2.13], "O51": [5.59, 8.24, 2.98], "O52": [10.62, 2.73, 10.26], "O53": [3.95, 7.62, 4.88], "O54": [0.37, 1.1, 1.44], "O55": [0.27, 11.3, 4.45], "O56": [4.21, 1.91, 6.73], "O57": [7.97, 4.56, 0.73], "O58": [7.68, 6.02, 5.65], "O59": [5.67, 0.47, 2.84], "O60": [3.89, 11.07, 8.88], "O61": [7.95, 8.91, 4.85], "O62": [5.5, 5.18, 7.59], "O63": [4.57, 0.56, 11.78], "O64": [6.98, 10.54, 9.57], "O65": [6.76, 0.09, 5.89], "O66": [8.96, 8.67, 9.75], "O67": [10.04, 4.19, 3.05], "O68": [8.24, 6.74, 2.93], "O69": [0.88, 0.83, 9.75], "O70": [9.0, 8.17, 0.66], "O71": [8.63, 1.03, 7.84], "O72": [10.56, 8.61, 4.11], "O73": [3.9, 8.3, 0.52], "O74": [3.51, 2.04, 3.46], "O75": [5.0, 4.6, 11.41], "O76": [1.57, 5.28, 7.17], "O77": [6.25, 2.41, 9.78], "O78": [0.03, 8.04, 11.41], "O79": [7.87, 0.39, 11.73], "O80": [1.45, 2.37, 7.29], "O81": [3.27, 2.47, 9.64], "O82": [7.38, 6.99, 8.41], "O83": [0.79, 8.71, 8.48], "O84": [0.81, 2.84, 4.17], "O85": [2.38, 6.3, 11.37], "O86": [0.66, 8.92, 2.25], "O87": [4.34, 5.53, 1.93], "O88": [7.73, 10.12, 2.48], "O89": [8.55, 4.74, 9.77], "O90": [3.21, 2.45, 0.76], "O91": [10.98, 6.78, 9.23], "O92": [10.46, 10.18, 11.24], "O93": [8.55, 0.73, 3.67], "O94": [9.59, 10.79, 5.82], "O95": [1.53, 11.2, 7.26], "O96": [5.04, 7.38, 10.07], "O97": [10.53, 10.5, 2.21], "O98": [6.37, 6.52, 0.77], "O99": [2.69, 10.86, 2.4], "O100": [8.95, 1.99, 1.43], "O101": [11.03, 6.82, 1.89], "O102": [10.78, 6.1, 4.76], "O103": [10.59, 10.38, 8.38], "O104": [6.18, 2.34, 0.9], "O105": [5.63, 8.85, 7.11], "O106": [10.41, 2.08, 5.74], "O107": [6.72, 9.26, 11.9], "O108": [1.3, 8.08, 5.16], "O109": [3.8, 4.85, 5.26], "Zr110": [9.27, 10.2, 3.89]}}, "gap_in_hse06_ev": 5.37, "gap_in_r2scan_ev": 4.3, "levels": [{"charges": "+1/0", "above_valence_edge_in_hse06_ev": 0.85, "below_conduction_edge_in_hse06_ev": 4.51, "above_valence_edge_in_r2scan_ev": 0.16, "notes_on_hse06": ["Here a carrier lies mainly on the film's atoms beyond the defect's first neighbours at charge +1, in a trap that the film has anyway or that the defect made."]}, {"charges": "0/−1", "above_valence_edge_in_hse06_ev": 4.77, "below_conduction_edge_in_hse06_ev": 0.6, "above_valence_edge_in_r2scan_ev": 4.01}], "vertical_levels": [{"from_charge": "−1", "to_charge": "0", "above_valence_edge_in_hse06_ev": 3.31, "below_conduction_edge_in_hse06_ev": 2.06}], "states_in_hse06": [{"charge": "+1", "unpaired_electrons": 1, "carriers": "some trapped elsewhere in the film", "lowest_of_the_charges_tried_at_fermi_levels": "below 0.85 eV", "formation_energy_in_r2scan_ev": 0.03, "correction_included_in_hse06_ev": 0.0, "bonds_of_the_added_Zr": "O at 2.05, O at 2.07, O at 2.09, O at 2.11, O at 2.11, O at 2.15 Å", "atoms_with_most_spin": [{"atom": "O103", "spin": 0.78, "from_the_added_atom_angstrom": 4.8, "bonds": "Hf at 2.14, La at 2.48, La at 2.63 Å"}, {"atom": "O83", "spin": 0.16, "from_the_added_atom_angstrom": 5.9, "bonds": "Hf at 2.05, La at 2.33, La at 2.52, La at 3.13 Å"}], "other_minima": [{"uncorrected_energy_over_this_in_hse06_ev": 0.39, "unpaired_electrons": 1}, {"uncorrected_energy_over_this_in_hse06_ev": 0.66, "unpaired_electrons": 1, "carriers": "on or beside the defect"}], "unpaired_electrons_tried_in_either_method": [1], "starts": {"HSE06": 3, "r²SCAN": 8}, "largest_force_ev_per_angstrom": 0.012, "relaxed_positions_of_atoms_that_moved_over_0.15_angstrom": {"Hf13": [8.26, 10.32, 10.89], "La22": [8.0, 9.31, 7.45], "La33": [10.99, 1.61, 8.3], "O41": [7.26, 2.6, 6.31], "O64": [6.87, 10.59, 9.47], "O65": [6.81, -0.06, 5.98], "O66": [8.91, 8.77, 9.63], "O70": [9.05, 7.75, 0.76], "O71": [8.81, 0.84, 7.9], "O81": [3.41, 2.39, 9.53], "O83": [0.64, 8.78, 8.53], "O92": [10.31, 10.08, 11.31], "O103": [10.83, 10.49, 8.47], "O107": [6.89, 9.26, 11.81]}}, {"charge": "0", "unpaired_electrons": 0, "lowest_of_the_charges_tried_at_fermi_levels": "above 0.85 eV and below 4.77 eV", "formation_energy_in_r2scan_ev": 0.19, "bonds_of_the_added_Zr": "O at 2.04, O at 2.07, O at 2.09, O at 2.10, O at 2.13, O at 2.16 Å", "unpaired_electrons_tried_in_either_method": [0], "starts": {"HSE06": 3, "r²SCAN": 8}, "largest_force_ev_per_angstrom": 0.013}, {"charge": "−1", "unpaired_electrons": 1, "carriers": "on or beside the defect", "lowest_of_the_charges_tried_at_fermi_levels": "above 4.77 eV", "formation_energy_in_r2scan_ev": 4.2, "correction_included_in_hse06_ev": 0.14, "bonds_of_the_added_Zr": "O at 2.07, O at 2.11, O at 2.12, O at 2.13, O at 2.14, O at 2.23 Å", "atoms_with_most_spin": [{"atom": "Zr110", "spin": 0.28}, {"atom": "Hf6", "spin": 0.19, "from_the_added_atom_angstrom": 3.4, "bonds": "O at 2.00, O at 2.10, O at 2.12, O at 2.12, O at 2.17, O at 2.22 Å"}, {"atom": "Hf1", "spin": 0.11, "from_the_added_atom_angstrom": 3.4, "bonds": "O at 2.05, O at 2.07, O at 2.07, O at 2.14, O at 2.15, O at 2.18 Å"}], "other_minima": [{"uncorrected_energy_over_this_in_hse06_ev": -0.1, "unpaired_electrons": 1, "carriers": "some trapped elsewhere in the film"}], "unpaired_electrons_tried_in_either_method": [1], "starts": {"HSE06": 2, "r²SCAN": 8}, "largest_force_ev_per_angstrom": 0.042, "relaxed_positions_of_atoms_that_moved_over_0.15_angstrom": {"Hf1": [10.78, 8.67, 1.1], "Hf6": [7.35, 8.2, 1.87], "Hf13": [8.29, 10.32, 10.89], "O45": [0.81, 4.07, 1.25], "O49": [10.49, 5.41, 11.83], "O68": [8.16, 6.62, 3.03], "O70": [9.06, 7.59, 0.69], "O88": [7.61, 10.22, 2.45], "O92": [10.31, 10.08, 11.35], "O101": [11.12, 6.74, 1.97], "O107": [6.96, 9.27, 11.85]}}]}